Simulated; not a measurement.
{"formula": "Sc5Au6Al", "space_group": "Immm", "property": "Mössbauer parameters", "of": {"nucleus": "197Au"}, "method": {"name": "r²SCAN", "program": "dft", "known_error": "Those of linear gold(I) were 11 to 38% too small, and those of square-planar gold(III) up to 1.9 mm/s off, most of all where the measured one is near zero."}, "notes": ["Spin–orbit coupling is left out, which can move the gradients at and beside Au. In our tests it moved some heavy elements' by next to nothing, and Bi's in Bi₂Se₃ by over half.", "The line was fitted to shifts from −1.47 to +2.45 mm/s, so one outside that range may be further off."], "caution": "Some of these results are doubtful; see the notes after them.", "structure": {"cell": {"a": 4.677, "b": 6.829, "c": 14.071}, "sites": [["Sc", "2a", 0, 0, 0], ["Sc", "4i", 0, 0, 0.3273], ["Sc", "4j", 0.5, 0, 0.1681], ["Au", "4h", 0, 0.2437, 0.5], ["Au", "8l", 0, 0.2698, 0.1547], ["Al", "2d", 0.5, 0, 0.5]], "relaxed_in": "r²SCAN", "starting_structure": "a calculated one from the Alexandria database"}, "values": {"sites": {"Au1": {"isomer_shift_mm_per_s": null, "quadrupole_splitting_mm_per_s": -1.13, "Vzz_1e21_V_per_m2": -10.1, "asymmetry": 0.62, "Vzz_axis": "along c"}, "Au2": {"isomer_shift_mm_per_s": null, "quadrupole_splitting_mm_per_s": -0.78, "Vzz_1e21_V_per_m2": -7.21, "asymmetry": 0.31, "Vzz_axis": "at 38° to its shortest bond (to Al)"}}}, "ground_state": {"method": "r²SCAN", "program": "dft", "energy_above_hull_meV_per_atom": 49, "magnetic_order": "none"}, "notes_on_the_results": {"notes": ["The parameters are for atoms at rest. Velocities are for the γ ray of 77.3 keV. The splitting has the sign of eQVzz, for the ground level's tabulated quadrupole moment Q of +547 mb (Stone, IAEA, INDC(NDS)-0833, 2021). A site's number counts its element's sites in the structure's order.", "At Au1 the isomer shift comes out as +4.60 mm/s.", "At Au1, a coarser mesh of k-points changes the quadrupole splitting by 0.06 mm/s.", "At Au2 the isomer shift comes out as +5.63 mm/s.", "At Au2, a coarser mesh of k-points changes the quadrupole splitting by 0.07 mm/s.", "By Löwdin's projections in the DFT code, Au1's d orbitals hold 9.59 electrons, and dxy + dx²−y² − (dxz + dyz)/2 − dz² is +0.01, with z along the axis of Vzz; Au2's d orbitals hold 9.59 electrons, and dxy + dx²−y² − (dxz + dyz)/2 − dz² is +0.01, with z along the axis of Vzz. These counts move charge from anions to cations, so they compare only between sites with like neighbours, and to about 0.03 electron. A positive imbalance makes Vzz more positive, but uneven p orbitals, which aren't counted, often outweigh it.", "The isomer shift is against a source in Pt, from the density at the nucleus by a straight line that is fitted to the measured shifts of 12 sites. It misses those by nearly a fifth of their range, so the shift isn't given as a value."]}, "run_times": {"this_property": ["r²SCAN single point with electric field gradients (12 atoms, 960 k-points): 2.9 min on 4 vCPUs (Intel Xeon).", "r²SCAN single point with electric field gradients on a coarser k-mesh as a check (12 atoms, 432 k-points): 35 s on 4 vCPUs (Intel Xeon).", "r²SCAN single point (12 atoms, 432 k-points): 22 s on 16 vCPUs (Intel Xeon).", "Together these used 20 vCPU-minutes."]}}